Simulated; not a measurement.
{"formula": "NiSO4", "space_group": "Cmcm", "property": "relaxed structure and ground state", "method": {"name": "r²SCAN+rVV10", "program": "dft", "in_general": "The crystal is relaxed with density functional theory in a plane-wave PAW code, using r²SCAN+rVV10, with spin. That is r²SCAN, a meta-GGA functional, with the nonlocal rVV10 term for dispersion forces. DFT starts from a learned potential's guess (PET-MAD or PET-OMat) where that lies near the starting structure, and from the starting structure too where the guess goes far. A few collinear magnetic orders are tried wherever a moment survives, and the relaxation keeps the starting symmetry unless such an order lowers it. All this is at 0 K, for perfectly ordered crystals, without zero-point energy, spin–orbit coupling or a Hubbard U."}, "structure": {"cell": {"a": 5.159, "b": 7.797, "c": 6.232}, "sites": [["Ni", "4a", 0, 0, 0], ["S", "4c", 0, 0.3534, 0.25], ["O", "8f", 0, 0.253, 0.0532], ["O", "8g", 0.2357, 0.468, 0.25]], "relaxed_in": "r²SCAN+rVV10", "starting_structure": "a measured one from the Crystallography Open Database", "before_relaxation": {"space_group": "Cmcm", "cell": {"a": 5.155, "b": 7.842, "c": 6.338}, "sites": [["Ni", "4a", 0, 0, 0], ["S", "4c", 0, 0.36, 0.25], ["O", "8f", 0, 0.25, 0.05], ["O", "8g", 0.25, 0.48, 0.25]]}}, "values": {"volume_Å3_per_atom": 10.45, "density_g_per_cm3": 4.1, "formation_energy_eV_per_atom": -1.461, "cohesive_energy_eV_per_atom": 4.69, "band_gap_eV": 2.73, "least_direct_gap_eV": 2.89, "magnetic_order": "antiferromagnetic", "net_spin_moment_μB_per_formula_unit": 0.0, "largest_atomic_spin_moment_μB": 1.68}, "measured": ["Measured at an unlisted temperature: a = 5.155 Å, b = 7.842 Å and c = 6.338 Å (Dimaras, Acta Crystallographica 10, 313, 1957; COD 2310561). The relaxed volume is 2.2% smaller. In the measured cell, the relaxed fractional coordinates put every atom within 0.12 Å of its measured place. One S atom's 4 nearest O in the measured crystal lie at a mean of 1.56 Å, and in the relaxed one the same atoms lie at a mean of 1.48 Å. Either the calculation or the measurement may be at fault, since published coordinates are often much less sure than the cell."], "notes_on_the_results": {"notes": ["Relaxed NiSO₄: space group Cmcm, 12 atoms in the primitive cell, 10.45 Å³ per atom, 4.10 g/cm³", "Neighbours: Ni has 6 O (2 at 2.00 and 4 at 2.09 Å) [NiO₆ octahedron, angles 82 to 98°]. S has 4 O (2 at 1.46 and 2 at 1.51 Å). O1 has 1 S at 1.46 Å and 1 Ni at 2.00 Å (S–O–Ni 132°). O2 has 1 S at 1.51 Å and 2 Ni at 2.09 Å. The shortest Ni–Ni distance is 3.12 Å.", "DFT ends in this structure both from the starting structure and from a learned potential's guess.", "Formation energy: −1.461 eV per atom, from ferromagnetic fcc Ni (space group Fm-3m), orthorhombic S₈ (space group Fddd) and O₂ molecules.", "Cohesive energy: 4.69 eV per atom, from free atoms. The elements' own are Ni 4.91, S 3.08, O 2.85. The calculated values leave out spin–orbit coupling, which lowers the cohesive energy of this crystal by 0.02 eV per atom, to 4.67. That estimate has only the changes in the elements' own cohesive energies.", "Magnetism: antiferromagnetic, with no net moment. Spins are parallel out to 3.12 Å, and opposed in all of the Ni–Ni pairs at 4.67 Å and in none at 5.16 Å. The spins form alternating (010) layers, 3.9 Å apart. The moments within atomic spheres, whose radii are about 0.4 of each atom's shortest bond and so grow with it, are Ni ±1.68, O2 ±0.06 μB.", "This is the lowest state found from ten collinear starts. On the structure relaxed from parallel spins, rougher runs with fewer k-points give the states these energies in meV per Ni, by the share of Ni–Ni pairs that are opposed: this order (none at 3.12 Å and all at 4.67 Å), −17.2; all at 3.12 Å and none at 4.67 Å, −13.3; none at 3.12 Å and half at 4.67 Å, −12.8; half at 3.12 Å and half at 4.67 Å, −11.9; parallel, 0. With the full k-points, and relaxed only where that promised a gain, this state lies 17.2 meV per Ni below parallel spins. Relaxing this order promised next to no gain, so its structure is the one to which the parallel start relaxed. The list leaves out further states, from −10.8 up.", "Band gap (r²SCAN+rVV10): 2.73 eV, indirect. The least direct gap is 2.89 eV. That is in the zone of the magnetic cell, which is twice as large as the crystal's primitive cell and folds its bands."]}, "run_times": {"this_calculation": ["r²SCAN+rVV10 single point, 10 runs: from 6 s (12 atoms, 48 k-points, light settings) to 13 s (24 atoms, 24 k-points, spin-polarised, light settings) on 4 vCPUs (Intel Xeon), summing to 1.7 min.", "r²SCAN+rVV10 single point, 6 runs (spin-polarised): from 4 s (24 atoms, 32 k-points, light settings) to 25 s (24 atoms, 144 k-points) on 16 vCPUs, summing to 63 s.", "r²SCAN+rVV10 relaxation, 2 runs (12 atoms, spin-polarised): 8 s (72 k-points, 7 steps) and 8 s (48 k-points, 6 steps) on 16 vCPUs (AMD EPYC).", "r²SCAN+rVV10 single point with band energies, 2 runs (24 atoms, 144 k-points, spin-polarised): 13 s (bands at 28 k-points) and 18 s (bands at 73 k-points) on 16 vCPUs (Intel Xeon).", "Together these used 36 vCPU-minutes."]}}